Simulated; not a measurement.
{"formula": "Cs3Hg2CdBr9", "space_group": "P-3m1", "property": "orbital make-up of the electronic states", "method": {"name": "r²SCAN+rVV10, with Löwdin's projections of the states", "program": "our DFT code", "known_error": "In our tests on 61 crystals, our DFT code and VASP agreed within 0.05 eV on a centre and 1 point on a share nine times in ten, but another choice of orbitals often changes a share by 10 to 60% of itself, and typically moves a centre by 0.1 eV, or by 0.3 for an early metal's d and 0.7 for a metal's p."}, "notes": ["Our DFT code projects the states on free atoms' orbitals, made orthogonal by Löwdin's method, and our own script averages over energy, so counts and shares are approximate.", "A shell's centre is the mean energy of the middle 80% of its filled states, over all its element's atoms, and its marks are the means around their 10% and 90% points. Its count includes its share of the bonds, so a formally empty shell has one too.", "In our tests against measurement (in arXiv:1505.05245 and arXiv:2007.11150), r²SCAN put the d states of Zn and Cd 1.6 to 3.2 eV too high.", "Energies are from the Fermi level, and states are counted down to −17 eV. A shell may have gaps between its marks, so its centre is a mean and needn't be a level. Weight in a distant band can pull a mark far out, and the centre too.", "Densities of states are of both spins, and are converged to about 5%, except beside narrow peaks and in dips. Those at the Fermi level are averaged over about 0.1 eV, so beside a steep edge they take in its tail.", "The empty d shell of Cs isn't projected on, though those of Ca, Sr and Ba are. So the other atoms' figures take in part of that weight, and can read up to about a fifth higher than they would beside one of those three.", "The rest of the states lies in shells that aren't named, such as most elements' outer s, or in no orbital, as between the atoms. Most metals' empty p shells aren't projected on, so their neighbours' counts and shares take in part of that weight.", "These states are calculated without spin–orbit coupling, which would split Br 4p, Cs 5p and Hg 5d."], "values": {"filled_shells": {"Cs 5p": {"electrons_per_atom": 6.0, "centre_eV": -6.96, "lower_mark_eV": -7.0, "upper_mark_eV": -6.9}, "Hg 5d": {"electrons_per_atom": 10.0, "centre_eV": -6.0, "lower_mark_eV": -6.5, "upper_mark_eV": -4.9}, "Cd 4d": {"electrons_per_atom": 10.0, "centre_eV": -7.72, "lower_mark_eV": -7.9, "upper_mark_eV": -7.5}, "Br 4p": {"electrons_per_atom": 5.6, "centre_eV": -1.58, "lower_mark_eV": -3.9, "upper_mark_eV": -0.7}}, "states_at_the_fermi_level_per_eV_per_atom": null, "mean_states_per_eV_per_atom_in_ranges_from_the_fermi_level": {"−1.5 to 0 eV": 1.21, "−0.3 to 0 eV": 0.32, "0 to 0.3 eV": 0.009, "0 to 1.5 eV": 0.027}, "shares_at_the_fermi_level_percent": {"Br 4p": 84, "Hg 5d": 11, "Cd 4d": 2, "the rest": 3}, "states_at_the_fermi_level_per_eV_per_atom_of_its_element": null}, "structure": {"cell": {"a": 7.824, "c": 9.584}, "sites": [["Cs", "1a", 0, 0, 0], ["Cs", "2d", "1/3", "2/3", 0.3336], ["Hg", "2d", "1/3", "2/3", 0.8323], ["Cd", "1b", 0, 0, 0.5], ["Br", "3e", 0.5, 0, 0], ["Br", "6i", 0.1656, 0.8344, 0.6648]], "relaxed_in": "r²SCAN+rVV10", "starting_structure": "a calculated one from the Alexandria database"}, "ground_state": {"method": "r²SCAN+rVV10", "program": "our DFT code", "energy_above_hull_meV_per_atom": 20, "magnetic_order": "none"}, "notes_on_the_results": {"notes": ["No value is given for the states at the Fermi level, since the states vary too steeply with energy there for an average to describe them.", "Within 1.5 eV of the Fermi level the density of states, per eV and atom and averaged over about 0.1 eV, is highest (2.08) at −1.00 eV. It stays above half of that from −2.08 to −0.58 eV, which reaches beyond those 1.5 eV. Within 1.5 eV of the Fermi level it is lowest (0.010) at +0.20 eV."]}, "run_times": {"this_property": ["Our DFT code, r²SCAN+rVV10 single point with density of states (15 atoms, 144 k-points, 700-point k-mesh for the density of states): 43 s on 16 vCPUs (Intel Xeon)."]}}